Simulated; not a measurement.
{"formula": "CoTe2", "space_group": "Pa-3", "property": "Bader charges", "method": {"name": "r²SCAN, with Bader's analysis of the density", "program": "our DFT code", "known_error": "In our tests on over 100 crystals, our DFT code's and VASP's mean charges of an element differed by 0.01 e in the median, and by about 0.3 e at most, in perchlorates, where our DFT code's match a calculation with all the electrons."}, "notes": ["A Bader charge is not an oxidation state: in a salt it's usually smaller, and in an alloy it also counts how the atoms share the space.", "Our own script averages the atoms' charges, and gives any maximum of the density on a bond between two like atoms of a non-metal or metalloid to those atoms.", "Electrons between the atoms, as in an electride, count as an atom's unless the density has a maximum there.", "The values leave out spin–orbit coupling.", "The remaining notes are on the crystal's structure and ground state.", "A real form can lie above another if it is made at high pressure or temperature. DFT can also misrank two forms, as r²SCAN puts rutile above anatase, and hcp Co above bcc.", "r²SCAN can give a metal moments that are too large, or that the real one lacks, and can choose the wrong order."], "structure": {"cell": {"a": 6.376}, "sites": [["Co", "4a", 0, 0, 0], ["Te", "8c", 0.3704, 0.3704, 0.3704]], "relaxed_in": "r²SCAN", "starting_structure": "a calculated one from the Materials Project"}, "values": {"mean_charges_e": {"Co": 0.25, "Te": -0.13}, "mean_basin_volumes_Å3": {"Co": 12.8, "Te": 26.0}}, "ground_state": {"method": "r²SCAN", "program": "our DFT code", "energy_above_hull_meV_per_atom": 22, "magnetic_order": "ferromagnetic"}, "notes_on_the_results": {"notes": ["The remaining notes are on the crystal's structure and ground state.", "The crystal lies 22 meV per atom above another structure of this formula, a measured one (COD 1011357) in space group Pnnm."]}, "run_times": {"this_property": ["Our DFT code, r²SCAN single point with Bader charges (12 atoms, 432 k-points, spin-polarised): 42 s on 16 vCPUs (AMD EPYC)."]}}